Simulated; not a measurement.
{"formula": "C10H14F3NO3S", "space_group": "P2_1", "property": "spin–orbit splittings at the band edges", "method": {"name": "r²SCAN with spin–orbit coupling", "program": "dft", "known_error": "In our tests on 11 semiconductors with no atom heavier than tellurium, r²SCAN's split-off energies were typically 5% under the measured ones (in Carrier and Wei, arXiv:cond-mat/0403409), while its gaps are usually too narrow, and its spin splittings have had only one test against measurement (Sakano et al., arXiv:1205.3005)."}, "notes": ["The bands, and so the gap, were made self-consistent with spin–orbit coupling, with no atom moved.", "The remaining notes are on the crystal's structure and ground state.", "In a crystal of molecules, the gap in r²SCAN+rVV10 was typically 35 to 45% narrower than by G₀W₀ in our tests."], "structure": {"cell": {"a": 8.193, "b": 9.066, "c": 8.718, "beta": 110.07}, "sites": [["C", "2a", 0.0091, 0, 0.2695], ["C", "2a", 0.0951, 0.6334, 0.7236], ["C", "2a", 0.0995, 0.4765, 0.5232], ["C", "2a", 0.1576, 0.6186, 0.6021], ["C", "2a", 0.203, 0.0292, 0.3002], ["C", "2a", 0.2279, 0.0925, 0.1478], ["C", "2a", 0.3327, 0.5982, 0.1283], ["C", "2a", 0.3798, 0.231, 0.7876], ["C", "2a", 0.3911, 0.9521, 0.7736], ["C", "2a", 0.4778, 0.0974, 0.759], ["H", "2a", 0.0468, 0.4394, 0.8455], ["H", "2a", 0.1101, 0.7267, 0.8043], ["H", "2a", 0.2365, 0.6935, 0.5608], ["H", "2a", 0.2268, 0.2244, 0.4367], ["H", "2a", 0.2408, 0.2214, 0.7203], ["H", "2a", 0.2698, 0.9224, 0.3221], ["H", "2a", 0.255, 0.9507, 0.6945], ["H", "2a", 0.2575, 0.5121, 0.1615], ["H", "2a", 0.271, 0.7044, 0.131], ["H", "2a", 0.33, 0.5779, 0.0039], ["H", "2a", 0.3966, 0.938, 0.8997], ["H", "2a", 0.3983, 0.2391, 0.9176], ["H", "2a", 0.4288, 0.3326, 0.7513], ["H", "2a", 0.4572, 0.8592, 0.7408], ["O", "2a", -0.002, 0.9075, 0.3985], ["O", "2a", 0.1265, 0.4188, 0.4088], ["O", "2a", 0.4263, 0.7493, 0.4557], ["N", "2a", 0.2762, 0.1198, 0.4429], ["S", "2a", 0.4892, 0.1043, 0.5505], ["F", "2a", 0.1594, 0.2285, 0.1093], ["F", "2a", 0.154, 1.0059, 0.0163], ["F", "2a", 0.3981, 0.103, 0.1685]], "relaxed_in": "r²SCAN+rVV10", "starting_structure": "a measured one from the Crystallography Open Database"}, "values": {"r²SCAN_gap_without_the_coupling_eV": 2.95, "r²SCAN_gap_with_the_coupling_eV": 2.95, "valence_top_at": "Γ", "conduction_bottom_at": "Γ", "valence_spin_splitting_meV": 0, "valence_spin_splitting_coefficient_α_eV_Å": "under 0.05", "conduction_spin_splitting_meV": 0, "conduction_spin_splitting_coefficient_α_eV_Å": "under 0.05"}, "ground_state": {"method": "r²SCAN+rVV10", "program": "dft", "energy_above_hull_meV_per_atom": 264, "magnetic_order": "none"}, "notes_on_the_results": {"notes": ["Without the coupling, neither edge is a threefold level that lies clear of the other bands, so no split-off energy is given.", "Spins at the valence edge: the band's two branches lie within 1 meV of each other. Near Γ they have no splitting that is linear in k, or one with a coefficient under 0.05 eV Å.", "Spins at the conduction edge: the band's two branches lie within 1 meV of each other. Near Γ they have no splitting that is linear in k, or one with a coefficient under 0.05 eV Å.", "The remaining notes are on the crystal's structure and ground state.", "Its volume ends 8% smaller than in the measured structure from which it began. The calculation leaves out thermal and zero-point expansion."]}, "run_times": {"this_property": ["r²SCAN single point, 2 runs (64 atoms): 13 s (16 k-points) and 38 s (72 k-points) on 16 vCPUs (Intel Xeon).", "r²SCAN single point with band energies, 2 runs (64 atoms, 16 k-points): 16 s (bands at 5 k-points) and 36 s (bands at 68 k-points) on 16 vCPUs (Intel Xeon).", "r²SCAN+SOC single point with band energies (64 atoms, 16 k-points, with a search for the band edges over many further k-points): 3.9 min on 16 vCPUs (Intel Xeon).", "Together these used 90 vCPU-minutes."]}}